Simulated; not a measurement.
{"formula": "Rb3NiNp2O9", "space_group": "P-3m1", "property": "magnetic ground state among collinear orders", "method": {"name": "r²SCAN+U (U = 2.4 eV on Ni)", "program": "dft", "known_error": "On oxides and halides with a U in our tests, it told rightly whether a magnet has a net moment or is an antiferromagnet in 158 of 184, missed measured ordered moments by 0.3 μB on average, and gave an order to 10 of 11 that really have none."}, "notes": ["The moments are spins alone, and a site's is that within a sphere whose radius is about 0.4 of its atom's shortest bond.", "The values with spin–orbit coupling rest on a further run, with no atom moved and the spins started along c. All the others leave it out.", "A partly filled 5f shell has several states in r²SCAN, and a calculation can end in one that is up to 0.1 eV per atom above the lowest, with another gap and another ranking of the magnetic orders.", "The moments on neptunium are the spins alone, without the orbital moment, which opposes the spin and is usually as large or larger. The real moments on neptunium, and their order, may be quite different, or they may vanish."], "caution": "Some of these results are doubtful; see the notes after them.", "values": {"magnetic_order": "antiferromagnetic", "kind_of_order_is_decided_in_this_method": true, "net_moment_μB_per_formula_unit": 0.0, "site_moments_μB": {"Ni": [1.7, -1.7], "Np": [0.6, -0.6]}, "with_spin_orbit": {"sizes_of_spin_moments_μB": {"Ni": 1.7, "Np": 0.54}}, "without_it_on_the_same_k_points": {"sizes_of_spin_moments_μB": {"Ni": 1.7, "Np": 0.6}}, "list_of_orders": [{"order": "the ground state's order (spins opposed in none of the Ni–Np pairs at 4.14 Å and all of the Np–Np pairs at 4.27 Å)", "energy_meV_per_magnetic_atom": -4.9}, {"order": "parallel spins", "energy_meV_per_magnetic_atom": 0}, {"order": "spins opposed in 1/3 of the Ni–Np pairs at 4.14 Å and 2/3 of the Np–Np pairs at 4.27 Å", "energy_meV_per_magnetic_atom": 5.5}, {"order": "spins opposed in all of the Ni–Np pairs at 4.14 Å and all of the Np–Np pairs at 4.27 Å (0.5 μB on Np)", "energy_meV_per_magnetic_atom": 25}, {"order": "Ni opposed to Np (spins opposed in all of the Ni–Np pairs at 4.14 Å and none of the Np–Np pairs at 4.27 Å) (0.4 μB on Np)", "energy_meV_per_magnetic_atom": 27}]}, "structure": {"cell": {"a": 5.905, "c": 7.253}, "sites": [["Rb", "1a", 0, 0, 0], ["Rb", "2d", "1/3", "2/3", 0.3404], ["Ni", "1b", 0, 0, 0.5], ["Np", "2d", "1/3", "2/3", 0.823], ["O", "3e", 0.5, 0, 0], ["O", "6i", 0.172, 0.828, 0.6721]], "relaxed_in": "r²SCAN+U (U = 2.4 eV on Ni)", "starting_structure": "a calculated one from the Alexandria database"}, "ground_state": {"method": "r²SCAN+U", "program": "dft", "energy_above_hull_meV_per_atom": 103}, "notes_on_the_results": {"notes": ["By their coarse meshes of k-points, the list's energies can be several meV off.", "Spins are parallel out to 4.14 Å, and opposed in all of the Np–Np pairs at 4.27 Å and in none at 5.80 Å. The spins form (001) layers 2.3 to 2.6 Å apart, three up and three down. The pairs that O bridges at over 140° are Ni–O–Np at 4.14 Å (178°), all parallel; and Np–O–Np at 4.27 Å (180°), all opposed.", "This is the lowest state found from 11 collinear starts. The list's distances and energies, per Ni or Np atom, are from rougher runs with fewer k-points, on the structure relaxed from parallel spins. With the full k-points, and relaxed only where that promised a gain, this state lies 4.9 meV per Ni or Np atom below parallel spins. Relaxing this order promised next to no gain, so its structure is the one to which the parallel start relaxed. The list leaves out further states, from +8.4 up.", "The electrons with a U may settle in several states, and this is the lowest that a search found in this cell.", "The ground state's Fermi level lies less than 0.1 eV above a gap of about 0.4 eV, with 2 electrons between them for every 30 atoms, and less than 0.1 eV below a gap of about 1.4 eV, with 2 holes between them for every 30 atoms. r²SCAN puts the filled 5f levels of neptunium too high and the empty ones too low, which can close a gap.", "The crystal comes out as a metal with its U, which suits insulators: a U favours moments, and an order of charges or orbitals that would open a gap can be missed."]}}